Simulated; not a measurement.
{"formula": "Na4MgSi2Se6", "space_group": "C2", "property": "Bader charges", "method": {"name": "r²SCAN, with Bader's analysis of the density", "program": "our DFT code", "known_error": "In our tests on over 100 crystals, our DFT code's and VASP's mean charges of an element differed by 0.01 e in the median, and by about 0.3 e at most, in perchlorates, where our DFT code's match a calculation with all the electrons."}, "notes": ["A Bader charge is not an oxidation state: in a salt it's usually smaller, and in an alloy it also counts how the atoms share the space.", "Our own script averages the atoms' charges, and gives any maximum of the density on a bond between two like atoms of a non-metal or metalloid to those atoms.", "The remaining notes are on the crystal's structure and ground state.", "The gap in r²SCAN is typically 20 to 30% too narrow, by our tests."], "values": {"mean_charges_e": {"Na": 0.86, "Mg": 1.68, "Si": 1.69, "Se": -1.42}, "mean_basin_volumes_Å3": {"Na": 9.8, "Mg": 6.5, "Si": 10.7, "Se": 39.9}}, "structure": {"cell": {"a": 7.655, "b": 11.856, "c": 7.052, "beta": 106.79}, "sites": [["Na", "2a", 0, 0, 0], ["Na", "2a", 0, 0.3125, 0], ["Na", "2a", 0, 0.6369, 0], ["Na", "2b", 0, 0.4664, 0.5], ["Mg", "2b", 0, 0.8257, 0.5], ["Si", "4c", 0.1584, 0.1507, 0.5543], ["Se", "4c", 0.2298, 0.9856, 0.7305], ["Se", "4c", 0.2313, 0.8041, 0.2553], ["Se", "4c", 0.2355, 0.6598, 0.7153]], "relaxed_in": "r²SCAN", "starting_structure": "a calculated one from the Materials Project"}, "ground_state": {"method": "r²SCAN", "program": "our DFT code", "energy_above_hull_meV_per_atom": 0, "magnetic_order": "none"}, "run_times": {"this_property": ["Our DFT code, r²SCAN single point with Bader charges (13 atoms, 150 k-points): 14 s on 16 vCPUs (AMD EPYC)."]}}